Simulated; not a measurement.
{"formula": "InAlSb2", "space_group": "R3m", "property": "point defect", "of": {"defect": "interstitial H"}, "method": {"name": "r²SCAN+rVV10 supercell at one k-point, searched from several starting structures in PBEsol, corrected for its size, and set against HSE06's band edges", "program": "VASP 6.6.1, with our DFT code for the band edges and the permittivity, and pydefect 0.10.1 for the correction", "known_error": "Hydrogen's levels were 0.07 eV from measured ones on average in eight semiconductors; formation energies were 0.5 eV off for Schottky and Frenkel pairs, nearly all in halides, and a like calculation of neutral oxygen vacancies was 0.8 eV off."}, "notes": ["Charges from +1 to −1 were calculated, in a supercell of 48 atoms whose images lie 11.9 Å apart. There, at one mean-value k-point, away from Γ, VASP relaxed 13 defect structures with PBEsol, and then, with r²SCAN+rVV10, the best at each charge that the defect held. A relaxation stops, often at its first step in the second functional, once it is predicted to gain under 4 meV more in the first or 8 meV in the second, and that gain is counted. One that runs out of steps may have up to 50 meV left. The size correction (after Kumagai and Oba) uses a static permittivity of 13.6 to 13.7 by axis.", "H₂ is taken as no richer than at 1000 K and 1 bar, and all else is at 0 K.", "Only its likeliest places were calculated, so a lower one may have been missed. Only the nearest neighbours are listed, so longer bonds may be left out.", "The remaining notes are on the crystal's structure and ground state.", "Without spin–orbit coupling, a narrow gap in r²SCAN+rVV10 of a compound of Sb, Te, Hg or Tl can be too wide as well as too narrow.", "With spin–orbit coupling a gap in r²SCAN+rVV10 is usually too narrow, so it needn't be nearer the real one than the gap without."], "structure": {"cell": {"a": 4.48, "c": 21.959}, "sites": [["In", "3a", 0, 0, 0], ["Al", "3a", 0, 0, 0.4989], ["Sb", "3a", 0, 0, 0.1285], ["Sb", "3a", 0, 0, 0.6199]], "relaxed_in": "r²SCAN+rVV10", "starting_structure": "a calculated one from the Alexandria database"}, "values": {"host_band_gap_eV": 1.16, "stable_charges": [1, -1], "transition_levels": [{"charges": "+1/-1", "above_valence_band_eV": 0.31, "below_conduction_band_eV": 0.85}], "formation_energy_with_fermi_level_at_valence_band_top_eV": {"+1": 1.56, "-1": 2.19}, "formation_energy_with_fermi_level_in_mid_gap_eV": 1.6, "growth_for_these_energies": {"favours_the_defect": "most", "chemical_potentials_from_elements_at_0_K_eV": {"H": -0.71}, "in_equilibrium_with": ["H₂ gas at 1000 K and 1 bar"]}}, "ground_state": {"method": "r²SCAN+rVV10", "program": "our DFT code", "energy_above_hull_meV_per_atom": 15, "magnetic_order": "none"}, "notes_on_the_results": {"notes": ["Aligned by the mean electrostatic potential, HSE06's valence-band top lies 0.16 eV below r²SCAN+rVV10's, and its conduction-band bottom 0.07 eV above r²SCAN+rVV10's, whose gap is 0.93 eV with the supercell's settings. These values leave out spin–orbit coupling, which narrows the ground state's gap by 0.22 eV. Unless it is said below, a deep level stays put while those edges move, so its depth changes by that edge's shift.", "The level (+1/−1) takes more than one electron at once (negative U), and there the charge 0 lies 0.29 eV higher by a hydrogen-like estimate.", "At a charge of +1, it has 1 Sb at 1.72 Å and 1 In at 2.00 Å. At a charge of −1, it has 2 Al at 1.82 Å.", "The remaining notes are on the crystal's structure and ground state.", "The crystal lies 15 meV per atom above another structure of this formula, one from Alexandria in space group I-42d."]}, "run_times": {"this_property": ["Our DFT code, r²SCAN single point, 2 runs (4 atoms): 4 s (108 k-points) and 7 s (338 k-points) on 4 vCPUs (AMD EPYC).", "Our DFT code, r²SCAN single point with band energies, 3 runs (4 atoms, 196 k-points): from 6 s (bands at 3 k-points) to 10 s (bands at 98 k-points) on 4 vCPUs (AMD EPYC), summing to 25 s.", "Our DFT code, HSE06 single point (4 atoms, 108 k-points): 15 s on 16 vCPUs (AMD EPYC).", "Our DFT code, r²SCAN DFPT Γ-point phonons, permittivity and Born charges with their ground state (4 atoms, 196 k-points, 9×9×9 k-mesh for the density and further k-points of its own for the field's response): 57 s on 16 vCPUs (AMD EPYC).", "pydefect, finite-size charge corrections, 13 runs: 2 to 3 s each on 4 vCPUs, summing to 29 s.", "Its runs, timed or not, include those on the perfect crystal, and any on an element, but not those behind its hull of competing phases."]}}